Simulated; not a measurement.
{"material": "amorphous Al₀.₈Nb₀.₂O₁.₇ on 4H-SiC", "family": "amorphous insulators on GaN and silicon carbide", "design": {"channel": "4H-SiC", "host": "Al", "guest": "Nb", "share": 0.2, "nitrogen": 0}, "what": "one periodic stack of amorphous Al₀.₈Nb₀.₂O₁.₇ and 4H-SiC(0001), with two interfaces", "formula": "Al32Nb8C120H24O80Si120", "method": "Quenched from the melt with the learned potential PET-MAD, and partly relaxed in r²SCAN with the channel's inner planes held. The barriers use this stack's line-up, HSE06 edges for the channel, and dielectric-dependent PBE0 edges for the vibrating glass. The channel is two mirrored halves, whose backs are capped with hydrogen and face each other across a gap.", "check_against_measurements": {"summary": "Barriers for holes were compared with 18 photoemission values from three groups, mostly of simple oxides on GaN. A change of insulator within one group's values was 0.63 eV off, against 1.03 eV for predicting no change, but among the metal oxides alone it was hardly better than predicting no change. Barriers for electrons failed the same check (1.6 eV off, no better than no change), and oxynitrides, the interface's own dipole and the other properties are unchecked.", "properties": {"barrier for holes": {"bar": "missed, with an error in a change of 0.63 eV, where 0.5 was allowed and predicting no change gives 1.03", "least_change_taken_as_resolved": "0.65 eV"}}, "failed": {"barrier for electrons": "an error in a change of 1.63 eV, against a bar of 0.50 and 1.60 for predicting no change"}}, "known_limit": "Against 12 measured cases on GaN and SiC, ten of this method's conduction edges were within about 0.8 eV, as often high as low. MgO's was about 3 eV too low, and that of an oxide of Al and Ti 1.5 eV too high. So a change in the barrier for electrons between insulators was no better than predicting none.", "caveats": ["By our own rule, a cell is partly crystallised if its cations' strongest Bragg peak is over half a perfect crystal's. Glassy ones have 0.15 to 0.4 of it, and some lie between.", "The hybrid's gaps of these glasses can miss those of real films by about 2 eV either way. Silica's is 9.9 eV against a measured 8.9 (Afanas'ev and Stesmans, 2000), and MgO's barriers on GaN are 2.3 eV for holes and 0.1 for electrons, against a measured 1.2 and 2.8 (Supardan and colleagues, 2019)."], "against_photoemission": "This very pair wasn't compared. In the check's Al₂O₃ on 4H-SiC, the insulator's conduction edge over the channel's valence edge is 0.82 eV below one group's measured value, and the barrier for holes is 0.71 eV above one group's measured value. This design may miss by another amount.", "quench_ps": 13.8, "partly_crystallised": false, "strongest_bragg_peak_of_the_cations": 0.274, "barriers_ev": {"electrons": 0.695, "holes": 2.847}, "r2scan_gap_at_one_k_point_ev": 2.214, "largest_force_left_ev_angstrom": 0.056, "structure_from_learned_potential": {"lattice_angstrom": [[9.228, 5.328, 0.0], [-9.228, 5.328, 0.0], [0.0, 0.0, 44.579]], "sites_fractional": [["Si", 0.0017, 0.4968, 0.6134], ["Si", 0.1623, 0.8334, 0.6171], ["Si", 0.994, 0.0012, 0.613], ["Si", 0.1659, 0.3305, 0.6155], ["Si", 0.3334, 0.6623, 0.6149], ["Si", 0.3292, 0.1628, 0.6147], ["Si", 0.504, 0.4997, 0.6159], ["Si", 0.6607, 0.8285, 0.6158], ["Si", 0.4973, 0.9945, 0.614], ["Si", 0.6665, 0.3289, 0.6143], ["Si", 0.8334, 0.663, 0.6159], ["Si", 0.8294, 0.1656, 0.6154], ["C", 0.1672, 0.6683, 0.6018], ["C", 0.3291, 0.9956, 0.6011], ["C", 0.1642, 0.1658, 0.6001], ["C", 0.3342, 0.4961, 0.6012], ["C", 0.4965, 0.8281, 0.6], ["C", 0.4994, 0.3312, 0.6016], ["C", 0.6688, 0.6652, 0.6011], ["C", 0.826, 0.9979, 0.6007], ["C", 0.6644, 0.1637, 0.6003], ["C", 0.8342, 0.498, 0.6005], ["C", 0.9974, 0.8322, 0.6018], ["C", 0.9993, 0.3301, 0.6005], ["Si", 0.1673, 0.668, 0.5587], ["Si", 0.3319, 0.9985, 0.5586], ["Si", 0.1664, 0.1671, 0.5581], ["Si", 0.3338, 0.4992, 0.5587], ["Si", 0.4993, 0.8321, 0.5582], ["Si", 0.4998, 0.3332, 0.5587], ["Si", 0.6672, 0.6665, 0.5587], ["Si", 0.8313, 0.9996, 0.5584], ["Si", 0.6665, 0.1662, 0.5582], ["Si", 0.8333, 0.4997, 0.5582], ["Si", 0.9995, 0.8328, 0.5587], ["Si", 0.9998, 0.3325, 0.5583], ["C", 0.1667, 0.5, 0.5443], ["C", 0.3333, 0.8333, 0.5443], ["C", 0.1667, 1.0, 0.5443], ["C", 0.3333, 0.3333, 0.5443], ["C", 0.5, 0.6667, 0.5443], ["C", 0.5, 0.1667, 0.5443], ["C", 0.6667, 0.5, 0.5443], ["C", 0.8333, 0.8333, 0.5443], ["C", 0.6667, 1.0, 0.5443], ["C", 0.8333, 0.3333, 0.5443], ["C", 0.0, 0.6667, 0.5443], ["C", 0.0, 0.1667, 0.5443], ["Si", 0.1667, 0.5, 0.5018], ["Si", 0.3333, 0.8333, 0.5018], ["Si", 0.1667, 1.0, 0.5018], ["Si", 0.3333, 0.3333, 0.5018], ["Si", 0.5, 0.6667, 0.5018], ["Si", 0.5, 0.1667, 0.5018], ["Si", 0.6667, 0.5, 0.5018], ["Si", 0.8333, 0.8333, 0.5018], ["Si", 0.6667, 1.0, 0.5018], ["Si", 0.8333, 0.3333, 0.5018], ["Si", 0.0, 0.6667, 0.5018], ["Si", 0.0, 0.1667, 0.5018], ["C", 0.1667, 0.6667, 0.4876], ["C", 0.3333, 0.0, 0.4876], ["C", 0.1667, 0.1667, 0.4876], ["C", 0.3333, 0.5, 0.4876], ["C", 0.5, 0.8333, 0.4876], ["C", 0.5, 0.3333, 0.4876], ["C", 0.6667, 0.6667, 0.4876], ["C", 0.8333, 0.0, 0.4876], ["C", 0.6667, 0.1667, 0.4876], ["C", 0.8333, 0.5, 0.4876], ["C", 0.0, 0.8333, 0.4876], ["C", 0.0, 0.3333, 0.4876], ["Si", 0.1667, 0.6667, 0.4453], ["Si", 0.3333, 0.0, 0.4453], ["Si", 0.1667, 0.1667, 0.4453], ["Si", 0.3333, 0.5, 0.4453], ["Si", 0.5, 0.8333, 0.4453], ["Si", 0.5, 0.3333, 0.4453], ["Si", 0.6667, 0.6667, 0.4453], ["Si", 0.8333, 0.0, 0.4453], ["Si", 0.6667, 0.1667, 0.4453], ["Si", 0.8333, 0.5, 0.4453], ["Si", 0.0, 0.8333, 0.4453], ["Si", 0.0, 0.3333, 0.4453], ["C", 1.0, 0.5, 0.4313], ["C", 0.1667, 0.8333, 0.4313], ["C", 0.0, 0.0, 0.4313], ["C", 0.1667, 0.3333, 0.4313], ["C", 0.3333, 0.6667, 0.4313], ["C", 0.3333, 0.1667, 0.4313], ["C", 0.5, 0.5, 0.4313], ["C", 0.6667, 0.8333, 0.4313], ["C", 0.5, 1.0, 0.4313], ["C", 0.6667, 0.3333, 0.4313], ["C", 0.8333, 0.6667, 0.4313], ["C", 0.8333, 0.1667, 0.4313], ["Si", 1.0, 0.5, 0.3888], ["Si", 0.1667, 0.8333, 0.3888], ["Si", 0.0, 0.0, 0.3888], ["Si", 0.1667, 0.3333, 0.3888], ["Si", 0.3333, 0.6667, 0.3888], ["Si", 0.3333, 0.1667, 0.3888], ["Si", 0.5, 0.5, 0.3888], ["Si", 0.6667, 0.8333, 0.3888], ["Si", 0.5, 1.0, 0.3888], ["Si", 0.6667, 0.3333, 0.3888], ["Si", 0.8333, 0.6667, 0.3888], ["Si", 0.8333, 0.1667, 0.3888], ["C", 0.1667, 0.6667, 0.3747], ["C", 0.3333, 0.0, 0.3747], ["C", 0.1667, 0.1667, 0.3747], ["C", 0.3333, 0.5, 0.3747], ["C", 0.5, 0.8333, 0.3747], ["C", 0.5, 0.3333, 0.3747], ["C", 0.6667, 0.6667, 0.3747], ["C", 0.8333, 0.0, 0.3747], ["C", 0.6667, 0.1667, 0.3747], ["C", 0.8333, 0.5, 0.3747], ["C", 0.0, 0.8333, 0.3747], ["C", 0.0, 0.3333, 0.3747], ["H", 0.1667, 0.6667, 0.3507], ["H", 0.3333, 0.0, 0.3507], ["H", 0.1667, 0.1667, 0.3507], ["H", 0.3333, 0.5, 0.3507], ["H", 0.5, 0.8333, 0.3507], ["H", 0.5, 0.3333, 0.3507], ["H", 0.6667, 0.6667, 0.3507], ["H", 0.8333, 0.0, 0.3507], ["H", 0.6667, 0.1667, 0.3507], ["H", 0.8333, 0.5, 0.3507], ["H", 0.0, 0.8333, 0.3507], ["H", 0.0, 0.3333, 0.3507], ["Si", 0.998, 0.4974, 0.9975], ["Si", 0.1636, 0.8418, 0.9972], ["Si", 0.0026, 0.009, 0.0005], ["Si", 0.1716, 0.3388, 0.0003], ["Si", 0.3403, 0.6713, 0.9997], ["Si", 0.3379, 0.1713, 0.0005], ["Si", 0.5031, 0.5045, 0.0011], ["Si", 0.671, 0.8376, 0.0008], ["Si", 0.5042, 0.0022, 0.0005], ["Si", 0.6667, 0.3328, 0.0002], ["Si", 0.8357, 0.6692, 0.9998], ["Si", 0.8345, 0.1693, 1.0], ["C", 0.1669, 0.67, 0.0105], ["C", 0.3348, 0.001, 0.0133], ["C", 0.1701, 0.1716, 0.0144], ["C", 0.3351, 0.5036, 0.0149], ["C", 0.5036, 0.836, 0.0147], ["C", 0.5034, 0.3373, 0.0147], ["C", 0.671, 0.6713, 0.0144], ["C", 0.8351, 0.0047, 0.0143], ["C", 0.6694, 0.1685, 0.0148], ["C", 0.8358, 0.502, 0.0132], ["C", 0.9996, 0.8385, 0.0139], ["C", 0.0016, 0.335, 0.0135], ["Si", 0.1663, 0.6673, 0.055], ["Si", 0.3332, 0.9996, 0.0559], ["Si", 0.1673, 0.1676, 0.0565], ["Si", 0.3334, 0.5005, 0.0567], ["Si", 0.5005, 0.8336, 0.0567], ["Si", 0.5006, 0.3339, 0.0566], ["Si", 0.6676, 0.6676, 0.0566], ["Si", 0.8335, 0.0008, 0.0567], ["Si", 0.6672, 0.1669, 0.0567], ["Si", 0.8341, 0.5004, 0.056], ["Si", 0.0, 0.8342, 0.0562], ["Si", 0.0001, 0.3338, 0.0562], ["C", 0.1667, 0.5, 0.0705], ["C", 0.3333, 0.8333, 0.0705], ["C", 0.1667, 1.0, 0.0705], ["C", 0.3333, 0.3333, 0.0705], ["C", 0.5, 0.6667, 0.0705], ["C", 0.5, 0.1667, 0.0705], ["C", 0.6667, 0.5, 0.0705], ["C", 0.8333, 0.8333, 0.0705], ["C", 0.6667, 1.0, 0.0705], ["C", 0.8333, 0.3333, 0.0705], ["C", 0.0, 0.6667, 0.0705], ["C", 0.0, 0.1667, 0.0705], ["Si", 0.1667, 0.5, 0.113], ["Si", 0.3333, 0.8333, 0.113], ["Si", 0.1667, 1.0, 0.113], ["Si", 0.3333, 0.3333, 0.113], ["Si", 0.5, 0.6667, 0.113], ["Si", 0.5, 0.1667, 0.113], ["Si", 0.6667, 0.5, 0.113], ["Si", 0.8333, 0.8333, 0.113], ["Si", 0.6667, 1.0, 0.113], ["Si", 0.8333, 0.3333, 0.113], ["Si", 0.0, 0.6667, 0.113], ["Si", 0.0, 0.1667, 0.113], ["C", 0.1667, 0.6667, 0.1271], ["C", 0.3333, 0.0, 0.1271], ["C", 0.1667, 0.1667, 0.1271], ["C", 0.3333, 0.5, 0.1271], ["C", 0.5, 0.8333, 0.1271], ["C", 0.5, 0.3333, 0.1271], ["C", 0.6667, 0.6667, 0.1271], ["C", 0.8333, 0.0, 0.1271], ["C", 0.6667, 0.1667, 0.1271], ["C", 0.8333, 0.5, 0.1271], ["C", 0.0, 0.8333, 0.1271], ["C", 0.0, 0.3333, 0.1271], ["Si", 0.1667, 0.6667, 0.1695], ["Si", 0.3333, 0.0, 0.1695], ["Si", 0.1667, 0.1667, 0.1695], ["Si", 0.3333, 0.5, 0.1695], ["Si", 0.5, 0.8333, 0.1695], ["Si", 0.5, 0.3333, 0.1695], ["Si", 0.6667, 0.6667, 0.1695], ["Si", 0.8333, 0.0, 0.1695], ["Si", 0.6667, 0.1667, 0.1695], ["Si", 0.8333, 0.5, 0.1695], ["Si", 0.0, 0.8333, 0.1695], ["Si", 0.0, 0.3333, 0.1695], ["C", 1.0, 0.5, 0.1834], ["C", 0.1667, 0.8333, 0.1834], ["C", 0.0, 0.0, 0.1834], ["C", 0.1667, 0.3333, 0.1834], ["C", 0.3333, 0.6667, 0.1834], ["C", 0.3333, 0.1667, 0.1834], ["C", 0.5, 0.5, 0.1834], ["C", 0.6667, 0.8333, 0.1834], ["C", 0.5, 1.0, 0.1834], ["C", 0.6667, 0.3333, 0.1834], ["C", 0.8333, 0.6667, 0.1834], ["C", 0.8333, 0.1667, 0.1834], ["Si", 1.0, 0.5, 0.2259], ["Si", 0.1667, 0.8333, 0.2259], ["Si", 0.0, 0.0, 0.2259], ["Si", 0.1667, 0.3333, 0.2259], ["Si", 0.3333, 0.6667, 0.2259], ["Si", 0.3333, 0.1667, 0.2259], ["Si", 0.5, 0.5, 0.2259], ["Si", 0.6667, 0.8333, 0.2259], ["Si", 0.5, 1.0, 0.2259], ["Si", 0.6667, 0.3333, 0.2259], ["Si", 0.8333, 0.6667, 0.2259], ["Si", 0.8333, 0.1667, 0.2259], ["C", 0.1667, 0.6667, 0.2401], ["C", 0.3333, 0.0, 0.2401], ["C", 0.1667, 0.1667, 0.2401], ["C", 0.3333, 0.5, 0.2401], ["C", 0.5, 0.8333, 0.2401], ["C", 0.5, 0.3333, 0.2401], ["C", 0.6667, 0.6667, 0.2401], ["C", 0.8333, 0.0, 0.2401], ["C", 0.6667, 0.1667, 0.2401], ["C", 0.8333, 0.5, 0.2401], ["C", 0.0, 0.8333, 0.2401], ["C", 0.0, 0.3333, 0.2401], ["H", 0.1667, 0.6667, 0.2641], ["H", 0.3333, 0.0, 0.2641], ["H", 0.1667, 0.1667, 0.2641], ["H", 0.3333, 0.5, 0.2641], ["H", 0.5, 0.8333, 0.2641], ["H", 0.5, 0.3333, 0.2641], ["H", 0.6667, 0.6667, 0.2641], ["H", 0.8333, 0.0, 0.2641], ["H", 0.6667, 0.1667, 0.2641], ["H", 0.8333, 0.5, 0.2641], ["H", 0.0, 0.8333, 0.2641], ["H", 0.0, 0.3333, 0.2641], ["O", 0.8319, 0.178, 0.6524], ["O", 0.5291, 0.3654, 0.6997], ["O", 0.0591, 0.6363, 0.8111], ["Al", 0.6769, 0.4795, 0.6734], ["O", 0.9749, 0.2109, 0.9098], ["O", 0.2052, 0.5132, 0.9196], ["Nb", 0.9858, 0.1289, 0.6826], ["Al", 0.6635, 0.1737, 0.9413], ["O", 0.1504, 0.6299, 0.6976], ["Al", 0.499, 0.6689, 0.6731], ["Nb", 0.7012, 0.8323, 0.7309], ["O", 0.8319, 0.6655, 0.9627], ["Al", 0.0504, 0.3707, 0.938], ["Al", 0.4592, 0.468, 0.7192], ["O", 0.3723, 0.6804, 0.9633], ["O", 0.2065, 0.1291, 0.7849], ["O", 0.1309, 0.8434, 0.7641], ["Al", 0.488, 0.9888, 0.8911], ["Nb", 0.4773, 0.0706, 0.8263], ["Al", 0.5841, 0.5779, 0.837], ["O", 0.3119, 0.1498, 0.6503], ["O", 0.3614, 0.0304, 0.864], ["O", 0.5695, 0.3857, 0.8707], ["Al", 0.4259, 0.7043, 0.8505], ["O", 0.8389, 0.9893, 0.8633], ["Al", 0.202, 0.6728, 0.9065], ["O", 0.7073, 0.5626, 0.9159], ["O", 0.9136, 0.8413, 0.8057], ["O", 0.6375, 0.8115, 0.6516], ["O", 0.1415, 0.8612, 0.9617], ["O", 0.7502, 0.2876, 0.7737], ["Al", 0.7088, 0.7049, 0.9378], ["O", 0.3311, 0.9396, 0.7993], ["Al", 0.8098, 0.3, 0.6805], ["O", 0.0289, 0.6497, 0.9132], ["O", 0.9931, 0.3148, 0.6951], ["O", 0.5098, 0.1578, 0.9141], ["O", 0.2807, 0.3285, 0.7337], ["O", 0.6289, 0.0361, 0.8112], ["O", 0.0885, 0.4053, 0.8519], ["O", 0.1994, 0.0539, 0.913], ["O", 0.4971, 0.9862, 0.6494], ["O", 0.3409, 0.5434, 0.7016], ["O", 0.6651, 0.3137, 0.9643], ["O", 0.1476, 0.1625, 0.8596], ["Nb", 0.0132, 0.2201, 0.8652], ["Al", 0.2818, 0.0288, 0.7696], ["Al", 0.6464, 0.2947, 0.8867], ["O", 0.8431, 0.5809, 0.7668], ["O", 0.4581, 0.5604, 0.8652], ["O", 0.8347, 0.1674, 0.9615], ["Nb", 0.2094, 0.295, 0.7712], ["O", 0.8701, 0.8776, 0.9217], ["Al", 0.9992, 0.6262, 0.6753], ["O", 0.3386, 0.1748, 0.9649], ["O", 0.3744, 0.8379, 0.9151], ["O", 0.3335, 0.4628, 0.7909], ["O", 0.8364, 0.4799, 0.6932], ["O", 0.5046, 0.5202, 0.9654], ["O", 0.3319, 0.6383, 0.6517], ["O", 0.5292, 0.5172, 0.653], ["Al", 0.2059, 0.7456, 0.7871], ["Al", 0.9422, 0.7695, 0.7716], ["O", 0.983, 0.0145, 0.649], ["O", 0.5338, 0.6753, 0.9208], ["Al", 0.3687, 0.2042, 0.9278], ["O", 0.5563, 0.7314, 0.7584], ["O", 0.25, 0.6746, 0.8682], ["O", 0.482, 0.8274, 0.7041], ["O", 0.53, 0.8907, 0.8616], ["Al", 0.2193, 0.0132, 0.6762], ["O", 0.9996, 0.0279, 0.9636], ["Nb", 0.8923, 0.8506, 0.8464], ["O", 0.0571, 0.8723, 0.8637], ["Nb", 0.6661, 0.4264, 0.777], ["O", 0.5176, 0.2326, 0.8094], ["O", 0.6786, 0.3351, 0.651], ["O", 0.3871, 0.3741, 0.9172], ["Nb", 0.8141, 0.1651, 0.7842], ["O", 0.979, 0.469, 0.9604], ["O", 0.7864, 0.3467, 0.9136], ["Al", 0.2035, 0.0375, 0.8739], ["O", 0.6816, 0.8473, 0.9629], ["O", 0.8186, 0.9975, 0.7019], ["O", 0.5283, 0.0017, 0.9641], ["O", 0.8563, 0.825, 0.7448], ["O", 0.8757, 0.1765, 0.83], ["Al", 0.1623, 0.4793, 0.676], ["O", 0.3629, 0.0231, 0.6981], ["Al", 0.4244, 0.6583, 0.7875], ["Al", 0.3115, 0.6859, 0.7195], ["O", 0.5527, 0.709, 0.8191], ["O", 0.6488, 0.504, 0.8115], ["O", 0.6412, 0.1503, 0.8645], ["O", 0.8391, 0.6422, 0.6533], ["O", 0.1576, 0.3319, 0.6526], ["Al", 0.5117, 0.8348, 0.9396], ["O", 0.7492, 0.0186, 0.7577], ["O", 0.6107, 0.6543, 0.7045], ["O", 0.2936, 0.69, 0.7594], ["O", 0.6629, 0.0119, 0.9188], ["O", 0.0174, 0.2656, 0.7744], ["Al", 0.5378, 0.5015, 0.8947], ["O", 0.5491, 0.462, 0.7533], ["O", 0.7456, 0.6808, 0.8586], ["O", 0.1786, 0.3585, 0.9633], ["O", 0.1389, 0.8309, 0.6559], ["O", 0.1172, 0.0754, 0.6979], ["O", 0.3125, 0.6796, 0.8156], ["Al", 0.1436, 0.584, 0.8369], ["Al", 0.4959, 0.1957, 0.7143], ["Al", 0.3649, 0.5152, 0.9398], ["O", 0.4385, 0.1522, 0.751], ["Al", 0.7051, 0.0307, 0.8477], ["O", 0.0185, 0.5012, 0.6505], ["Al", 0.5085, 0.9892, 0.6872], ["Al", 0.8408, 0.0281, 0.9349], ["O", 0.6433, 0.1681, 0.7008], ["Al", 0.8573, 0.5335, 0.9292], ["Al", 0.0529, 0.9273, 0.9382]]}, "structure_after_r2scan": {"lattice_angstrom": [[9.228, 5.328, 0.0], [-9.228, 5.328, 0.0], [0.0, 0.0, 44.579]], "sites_fractional": [["Si", 0.0012, 0.4966, 0.6129], ["Si", 0.1623, 0.8332, 0.6167], ["Si", 0.9942, 0.0009, 0.613], ["Si", 0.1657, 0.3301, 0.6151], ["Si", 0.3332, 0.6621, 0.6146], ["Si", 0.3293, 0.1624, 0.6146], ["Si", 0.5039, 0.4995, 0.6155], ["Si", 0.6608, 0.8284, 0.6155], ["Si", 0.4972, 0.9945, 0.6139], ["Si", 0.6663, 0.3287, 0.614], ["Si", 0.8333, 0.6629, 0.6156], ["Si", 0.8297, 0.1656, 0.6151], ["C", 0.167, 0.6679, 0.6018], ["C", 0.3295, 0.9957, 0.6011], ["C", 0.1645, 0.1653, 0.6001], ["C", 0.3341, 0.496, 0.6011], ["C", 0.4966, 0.8284, 0.6], ["C", 0.4991, 0.3309, 0.6016], ["C", 0.6687, 0.6652, 0.601], ["C", 0.8264, 0.9976, 0.6007], ["C", 0.6642, 0.1633, 0.6004], ["C", 0.8339, 0.4976, 0.6004], ["C", 0.9974, 0.8322, 0.6017], ["C", 0.9993, 0.3301, 0.6003], ["Si", 0.1675, 0.668, 0.5586], ["Si", 0.3319, 0.9984, 0.5586], ["Si", 0.1664, 0.167, 0.5581], ["Si", 0.3338, 0.499, 0.5586], ["Si", 0.4993, 0.8321, 0.5582], ["Si", 0.4997, 0.3331, 0.5587], ["Si", 0.6673, 0.6666, 0.5586], ["Si", 0.8313, 0.9995, 0.5584], ["Si", 0.6665, 0.1661, 0.5582], ["Si", 0.8333, 0.4996, 0.5582], ["Si", 0.9995, 0.8329, 0.5586], ["Si", 0.9997, 0.3323, 0.5582], ["C", 0.1667, 0.5, 0.5443], ["C", 0.3333, 0.8333, 0.5443], ["C", 0.1667, 1.0, 0.5443], ["C", 0.3333, 0.3333, 0.5443], ["C", 0.5, 0.6667, 0.5443], ["C", 0.5, 0.1667, 0.5443], ["C", 0.6667, 0.5, 0.5443], ["C", 0.8333, 0.8333, 0.5443], ["C", 0.6667, 1.0, 0.5443], ["C", 0.8333, 0.3333, 0.5443], ["C", 0.0, 0.6667, 0.5443], ["C", 0.0, 0.1667, 0.5443], ["Si", 0.1667, 0.5, 0.5018], ["Si", 0.3333, 0.8333, 0.5018], ["Si", 0.1667, 1.0, 0.5018], ["Si", 0.3333, 0.3333, 0.5018], ["Si", 0.5, 0.6667, 0.5018], ["Si", 0.5, 0.1667, 0.5018], ["Si", 0.6667, 0.5, 0.5018], ["Si", 0.8333, 0.8333, 0.5018], ["Si", 0.6667, 1.0, 0.5018], ["Si", 0.8333, 0.3333, 0.5018], ["Si", 0.0, 0.6667, 0.5018], ["Si", 0.0, 0.1667, 0.5018], ["C", 0.1667, 0.6667, 0.4876], ["C", 0.3333, 0.0, 0.4876], ["C", 0.1667, 0.1667, 0.4876], ["C", 0.3333, 0.5, 0.4876], ["C", 0.5, 0.8333, 0.4876], ["C", 0.5, 0.3333, 0.4876], ["C", 0.6667, 0.6667, 0.4876], ["C", 0.8333, 0.0, 0.4876], ["C", 0.6667, 0.1667, 0.4876], ["C", 0.8333, 0.5, 0.4876], ["C", 0.0, 0.8333, 0.4876], ["C", 0.0, 0.3333, 0.4876], ["Si", 0.1667, 0.6667, 0.4453], ["Si", 0.3333, 0.0, 0.4453], ["Si", 0.1667, 0.1667, 0.4453], ["Si", 0.3333, 0.5, 0.4453], ["Si", 0.5, 0.8333, 0.4453], ["Si", 0.5, 0.3333, 0.4453], ["Si", 0.6667, 0.6667, 0.4453], ["Si", 0.8333, 0.0, 0.4453], ["Si", 0.6667, 0.1667, 0.4453], ["Si", 0.8333, 0.5, 0.4453], ["Si", 0.0, 0.8333, 0.4453], ["Si", 0.0, 0.3333, 0.4453], ["C", 1.0, 0.5, 0.4313], ["C", 0.1667, 0.8333, 0.4313], ["C", 0.0, 0.0, 0.4313], ["C", 0.1667, 0.3333, 0.4313], ["C", 0.3333, 0.6667, 0.4313], ["C", 0.3333, 0.1667, 0.4313], ["C", 0.5, 0.5, 0.4313], ["C", 0.6667, 0.8333, 0.4313], ["C", 0.5, 1.0, 0.4313], ["C", 0.6667, 0.3333, 0.4313], ["C", 0.8333, 0.6667, 0.4313], ["C", 0.8333, 0.1667, 0.4313], ["Si", 1.0, 0.5, 0.3888], ["Si", 0.1667, 0.8333, 0.3888], ["Si", 0.0, 0.0, 0.3888], ["Si", 0.1667, 0.3333, 0.3888], ["Si", 0.3333, 0.6667, 0.3888], ["Si", 0.3333, 0.1667, 0.3888], ["Si", 0.5, 0.5, 0.3888], ["Si", 0.6667, 0.8333, 0.3888], ["Si", 0.5, 1.0, 0.3888], ["Si", 0.6667, 0.3333, 0.3888], ["Si", 0.8333, 0.6667, 0.3888], ["Si", 0.8333, 0.1667, 0.3888], ["C", 0.1667, 0.6667, 0.3747], ["C", 0.3333, 0.0, 0.3747], ["C", 0.1667, 0.1667, 0.3747], ["C", 0.3333, 0.5, 0.3747], ["C", 0.5, 0.8333, 0.3747], ["C", 0.5, 0.3333, 0.3747], ["C", 0.6667, 0.6667, 0.3747], ["C", 0.8333, 0.0, 0.3747], ["C", 0.6667, 0.1667, 0.3747], ["C", 0.8333, 0.5, 0.3747], ["C", 0.0, 0.8333, 0.3747], ["C", 0.0, 0.3333, 0.3747], ["H", 0.1667, 0.6667, 0.3507], ["H", 0.3333, 0.0, 0.3507], ["H", 0.1667, 0.1667, 0.3507], ["H", 0.3333, 0.5, 0.3507], ["H", 0.5, 0.8333, 0.3507], ["H", 0.5, 0.3333, 0.3507], ["H", 0.6667, 0.6667, 0.3507], ["H", 0.8333, 0.0, 0.3507], ["H", 0.6667, 0.1667, 0.3507], ["H", 0.8333, 0.5, 0.3507], ["H", 0.0, 0.8333, 0.3507], ["H", 0.0, 0.3333, 0.3507], ["Si", 0.9971, 0.496, 0.9973], ["Si", 0.162, 0.8401, 0.9971], ["Si", 0.001, 0.0067, 0.001], ["Si", 0.1708, 0.3383, 0.9999], ["Si", 0.3393, 0.6708, 0.9999], ["Si", 0.3363, 0.17, 0.0005], ["Si", 0.5037, 0.5041, 0.0013], ["Si", 0.6687, 0.8355, 0.002], ["Si", 0.5024, 0.0013, 0.0006], ["Si", 0.6658, 0.331, 0.0001], ["Si", 0.8349, 0.6668, 0.0004], ["Si", 0.833, 0.1674, 0.0001], ["C", 0.166, 0.6689, 0.0102], ["C", 0.3335, 0.0001, 0.0132], ["C", 0.1689, 0.1708, 0.0141], ["C", 0.3349, 0.5028, 0.0146], ["C", 0.502, 0.8354, 0.0149], ["C", 0.5025, 0.3362, 0.0144], ["C", 0.6704, 0.67, 0.0148], ["C", 0.8338, 0.0031, 0.0146], ["C", 0.6682, 0.167, 0.0148], ["C", 0.8349, 0.4999, 0.0133], ["C", 0.9986, 0.8368, 0.0141], ["C", 0.0009, 0.3338, 0.0131], ["Si", 0.1661, 0.667, 0.055], ["Si", 0.333, 0.9994, 0.0559], ["Si", 0.1671, 0.1676, 0.0565], ["Si", 0.3333, 0.5002, 0.0566], ["Si", 0.5001, 0.8335, 0.0569], ["Si", 0.5005, 0.3337, 0.0565], ["Si", 0.6676, 0.6673, 0.0569], ["Si", 0.8333, 0.0006, 0.0569], ["Si", 0.667, 0.1666, 0.0567], ["Si", 0.8339, 0.4998, 0.056], ["Si", 0.9998, 0.834, 0.0563], ["Si", 0.9999, 0.3334, 0.0561], ["C", 0.1667, 0.5, 0.0705], ["C", 0.3333, 0.8333, 0.0705], ["C", 0.1667, 1.0, 0.0705], ["C", 0.3333, 0.3333, 0.0705], ["C", 0.5, 0.6667, 0.0705], ["C", 0.5, 0.1667, 0.0705], ["C", 0.6667, 0.5, 0.0705], ["C", 0.8333, 0.8333, 0.0705], ["C", 0.6667, 1.0, 0.0705], ["C", 0.8333, 0.3333, 0.0705], ["C", 0.0, 0.6667, 0.0705], ["C", 0.0, 0.1667, 0.0705], ["Si", 0.1667, 0.5, 0.113], ["Si", 0.3333, 0.8333, 0.113], ["Si", 0.1667, 1.0, 0.113], ["Si", 0.3333, 0.3333, 0.113], ["Si", 0.5, 0.6667, 0.113], ["Si", 0.5, 0.1667, 0.113], ["Si", 0.6667, 0.5, 0.113], ["Si", 0.8333, 0.8333, 0.113], ["Si", 0.6667, 1.0, 0.113], ["Si", 0.8333, 0.3333, 0.113], ["Si", 0.0, 0.6667, 0.113], ["Si", 0.0, 0.1667, 0.113], ["C", 0.1667, 0.6667, 0.1271], ["C", 0.3333, 0.0, 0.1271], ["C", 0.1667, 0.1667, 0.1271], ["C", 0.3333, 0.5, 0.1271], ["C", 0.5, 0.8333, 0.1271], ["C", 0.5, 0.3333, 0.1271], ["C", 0.6667, 0.6667, 0.1271], ["C", 0.8333, 0.0, 0.1271], ["C", 0.6667, 0.1667, 0.1271], ["C", 0.8333, 0.5, 0.1271], ["C", 0.0, 0.8333, 0.1271], ["C", 0.0, 0.3333, 0.1271], ["Si", 0.1667, 0.6667, 0.1695], ["Si", 0.3333, 0.0, 0.1695], ["Si", 0.1667, 0.1667, 0.1695], ["Si", 0.3333, 0.5, 0.1695], ["Si", 0.5, 0.8333, 0.1695], ["Si", 0.5, 0.3333, 0.1695], ["Si", 0.6667, 0.6667, 0.1695], ["Si", 0.8333, 0.0, 0.1695], ["Si", 0.6667, 0.1667, 0.1695], ["Si", 0.8333, 0.5, 0.1695], ["Si", 0.0, 0.8333, 0.1695], ["Si", 0.0, 0.3333, 0.1695], ["C", 1.0, 0.5, 0.1834], ["C", 0.1667, 0.8333, 0.1834], ["C", 0.0, 0.0, 0.1834], ["C", 0.1667, 0.3333, 0.1834], ["C", 0.3333, 0.6667, 0.1834], ["C", 0.3333, 0.1667, 0.1834], ["C", 0.5, 0.5, 0.1834], ["C", 0.6667, 0.8333, 0.1834], ["C", 0.5, 1.0, 0.1834], ["C", 0.6667, 0.3333, 0.1834], ["C", 0.8333, 0.6667, 0.1834], ["C", 0.8333, 0.1667, 0.1834], ["Si", 1.0, 0.5, 0.2259], ["Si", 0.1667, 0.8333, 0.2259], ["Si", 0.0, 0.0, 0.2259], ["Si", 0.1667, 0.3333, 0.2259], ["Si", 0.3333, 0.6667, 0.2259], ["Si", 0.3333, 0.1667, 0.2259], ["Si", 0.5, 0.5, 0.2259], ["Si", 0.6667, 0.8333, 0.2259], ["Si", 0.5, 1.0, 0.2259], ["Si", 0.6667, 0.3333, 0.2259], ["Si", 0.8333, 0.6667, 0.2259], ["Si", 0.8333, 0.1667, 0.2259], ["C", 0.1667, 0.6667, 0.2401], ["C", 0.3333, 0.0, 0.2401], ["C", 0.1667, 0.1667, 0.2401], ["C", 0.3333, 0.5, 0.2401], ["C", 0.5, 0.8333, 0.2401], ["C", 0.5, 0.3333, 0.2401], ["C", 0.6667, 0.6667, 0.2401], ["C", 0.8333, 0.0, 0.2401], ["C", 0.6667, 0.1667, 0.2401], ["C", 0.8333, 0.5, 0.2401], ["C", 0.0, 0.8333, 0.2401], ["C", 0.0, 0.3333, 0.2401], ["H", 0.1667, 0.6667, 0.2641], ["H", 0.3333, 0.0, 0.2641], ["H", 0.1667, 0.1667, 0.2641], ["H", 0.3333, 0.5, 0.2641], ["H", 0.5, 0.8333, 0.2641], ["H", 0.5, 0.3333, 0.2641], ["H", 0.6667, 0.6667, 0.2641], ["H", 0.8333, 0.0, 0.2641], ["H", 0.6667, 0.1667, 0.2641], ["H", 0.8333, 0.5, 0.2641], ["H", 0.0, 0.8333, 0.2641], ["H", 0.0, 0.3333, 0.2641], ["O", 0.833, 0.1788, 0.6522], ["O", 0.5318, 0.3682, 0.6998], ["O", 0.0692, 0.6359, 0.8089], ["Al", 0.6785, 0.48, 0.673], ["O", 0.9942, 0.2457, 0.9052], ["O", 0.2154, 0.5233, 0.9195], ["Nb", 0.9879, 0.1316, 0.6821], ["Al", 0.6644, 0.1721, 0.941], ["O", 0.1511, 0.63, 0.6968], ["Al", 0.5002, 0.6671, 0.6724], ["Nb", 0.7013, 0.8368, 0.7305], ["O", 0.8288, 0.6598, 0.9634], ["Al", 0.0583, 0.381, 0.9362], ["Al", 0.4599, 0.4696, 0.7192], ["O", 0.3741, 0.6809, 0.9636], ["O", 0.2054, 0.1283, 0.7843], ["O", 0.1319, 0.8462, 0.7624], ["Al", 0.4862, 0.9875, 0.8904], ["Nb", 0.4723, 0.0618, 0.8259], ["Al", 0.5843, 0.5549, 0.8397], ["O", 0.3129, 0.1491, 0.6504], ["O", 0.3556, 0.0216, 0.8637], ["O", 0.569, 0.3942, 0.8695], ["Al", 0.4361, 0.7036, 0.8504], ["O", 0.8442, 0.9927, 0.8611], ["Al", 0.2028, 0.6731, 0.9049], ["O", 0.7019, 0.5508, 0.9168], ["O", 0.9114, 0.8373, 0.805], ["O", 0.6378, 0.8108, 0.6514], ["O", 0.1366, 0.8571, 0.9616], ["O", 0.7491, 0.2905, 0.7733], ["Al", 0.6977, 0.6866, 0.94], ["O", 0.3324, 0.9383, 0.7971], ["Al", 0.8096, 0.3003, 0.6799], ["O", 0.0257, 0.6385, 0.912], ["O", 0.9945, 0.3162, 0.6948], ["O", 0.5039, 0.1572, 0.9135], ["O", 0.281, 0.3292, 0.7335], ["O", 0.6308, 0.0365, 0.8115], ["O", 0.1116, 0.4108, 0.8475], ["O", 0.1923, 0.0482, 0.913], ["O", 0.4957, 0.9858, 0.6494], ["O", 0.3424, 0.5439, 0.7011], ["O", 0.6653, 0.3107, 0.9642], ["O", 0.1535, 0.1618, 0.8586], ["Nb", 0.025, 0.23, 0.8634], ["Al", 0.2828, 0.0312, 0.7686], ["Al", 0.6394, 0.2957, 0.8865], ["O", 0.8452, 0.5861, 0.7649], ["O", 0.4567, 0.5571, 0.8661], ["O", 0.8282, 0.1575, 0.9617], ["Nb", 0.2092, 0.2951, 0.771], ["O", 0.8607, 0.8657, 0.923], ["Al", 0.9996, 0.6264, 0.6748], ["O", 0.3353, 0.1724, 0.9649], ["O", 0.3725, 0.8378, 0.9145], ["O", 0.3337, 0.4611, 0.7909], ["O", 0.8374, 0.4803, 0.693], ["O", 0.5127, 0.527, 0.9653], ["O", 0.332, 0.6372, 0.6515], ["O", 0.5294, 0.517, 0.6529], ["Al", 0.2098, 0.747, 0.7844], ["Al", 0.9441, 0.7745, 0.7704], ["O", 0.9846, 0.0151, 0.6491], ["O", 0.5326, 0.6677, 0.9207], ["Al", 0.3615, 0.1982, 0.9278], ["O", 0.5629, 0.7396, 0.7594], ["O", 0.2551, 0.6762, 0.8671], ["O", 0.4842, 0.8293, 0.7043], ["O", 0.5349, 0.891, 0.8616], ["Al", 0.2187, 0.0129, 0.6759], ["O", 0.9918, 0.0219, 0.9639], ["Nb", 0.8871, 0.8454, 0.8458], ["O", 0.0529, 0.869, 0.863], ["Nb", 0.6712, 0.4314, 0.7758], ["O", 0.5066, 0.2237, 0.8105], ["O", 0.6793, 0.3353, 0.6509], ["O", 0.3838, 0.3699, 0.918], ["Nb", 0.814, 0.1688, 0.7845], ["O", 0.9768, 0.4665, 0.9599], ["O", 0.7793, 0.3403, 0.9132], ["Al", 0.1988, 0.0328, 0.8736], ["O", 0.6768, 0.8432, 0.9637], ["O", 0.8187, 0.0014, 0.7016], ["O", 0.5239, 0.9989, 0.964], ["O", 0.8584, 0.8303, 0.7436], ["O", 0.8748, 0.1895, 0.8307], ["Al", 0.1625, 0.4804, 0.6752], ["O", 0.3624, 0.0228, 0.6981], ["Al", 0.4376, 0.6562, 0.7888], ["Al", 0.312, 0.6858, 0.7186], ["O", 0.5606, 0.6941, 0.8203], ["O", 0.6583, 0.4974, 0.8119], ["O", 0.6345, 0.1491, 0.865], ["O", 0.839, 0.6418, 0.6531], ["O", 0.1565, 0.3309, 0.6524], ["Al", 0.505, 0.8361, 0.9402], ["O", 0.751, 0.0235, 0.7578], ["O", 0.6113, 0.6575, 0.7046], ["O", 0.2934, 0.6877, 0.7578], ["O", 0.6596, 0.0064, 0.9195], ["O", 0.017, 0.264, 0.775], ["Al", 0.5332, 0.5036, 0.8963], ["O", 0.5495, 0.4688, 0.7537], ["O", 0.748, 0.6758, 0.8597], ["O", 0.1806, 0.3626, 0.9627], ["O", 0.1385, 0.8307, 0.6556], ["O", 0.119, 0.0782, 0.6979], ["O", 0.3301, 0.6905, 0.815], ["Al", 0.1577, 0.5892, 0.8347], ["Al", 0.4957, 0.1966, 0.7137], ["Al", 0.3643, 0.5153, 0.9406], ["O", 0.4402, 0.1579, 0.7506], ["Al", 0.7092, 0.0382, 0.8483], ["O", 0.0176, 0.5006, 0.6502], ["Al", 0.5085, 0.9894, 0.687], ["Al", 0.8197, 0.9985, 0.9406], ["O", 0.6425, 0.1686, 0.7004], ["Al", 0.8556, 0.5257, 0.9294], ["Al", 0.0459, 0.9217, 0.9383]]}, "definitions": "The barrier for holes is the channel's valence edge less the insulator's, and that for electrons is the insulator's conduction edge less the channel's. By our own rule, the glass's valence edge passes over one filled level for every 20 anions, which in oxides usually puts it 0.2 to 0.7 eV under the highest, and with nitrogen can put it further. Its conduction edge passes over up to as many empty levels that are spread over fewer than ten atoms.", "run_times": ["r²SCAN and HSE06 on the channel's crystal (8 atoms): 8 s on 16 vCPUs (Intel Xeon).", "melt, quench and vibrations of the glass with PET-MAD, 6 runs (119 atoms): 934 to 1,156 s each on 4 vCPUs (Intel Xeon).", "r²SCAN relaxation of the glass in the DFT code, 6 runs (119 atoms): 106 to 622 s each on 16 vCPUs (AMD EPYC, Intel Xeon).", "levels of the glass in the DFT code, once with HSE06 and twice with dielectric-dependent PBE0, 6 runs (119 atoms): 239 to 442 s each on 16 vCPUs (AMD EPYC, Intel Xeon).", "melt and quench of the insulator on the channel with PET-MAD, 10 runs (288 atoms): 848 to 2,480 s each on 16 vCPUs (AMD EPYC, Intel Xeon).", "r²SCAN relaxation of the stack in the DFT code, 10 runs (384 atoms): 169 to 578 s each on 16 vCPUs (Intel Xeon)."]}